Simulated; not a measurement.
{"formula": "MgF2", "space_group": "Pbcn", "property": "Seebeck coefficient against doping and temperature", "of": {"carriers": "holes"}, "method": {"name": "Boltzmann equation at a constant relaxation time, on r²SCAN's bands with spin–orbit coupling", "program": "The DFT code and BoltzTraP2 26.3.1"}, "notes": ["BoltzTraP2 interpolated the bands from 143 k-points that symmetry leaves distinct, and misses further points near the edges by about 2 meV.", "Each mass is that of one parabolic band with as many holes and the same conductivity or Seebeck coefficient.", "The values without an axis are for grains of all orientations side by side.", "While one sign of carrier conducts, the coefficient depends on how the relaxation time changes with energy, and not on its length. The second set of values has scattering in proportion to the density of states, which in doped crystals missed measurements by more, nearly always falling short, and sometimes had the wrong sign.", "Doping only moves the Fermi level in the static crystal's bands, which is crude at 10²¹ per cm³. Phonon drag and polarons are left out, and whether the crystal can be so doped or so heated isn't calculated.", "The remaining notes are on the crystal's structure and ground state.", "The gap of a halide in r²SCAN is typically 25 to 35% too narrow, by our tests."], "caution": "Some of these results are doubtful; see the notes after them.", "structure": {"cell": {"a": 4.582, "b": 5.554, "c": 5.045}, "sites": [["Mg", "4c", 0, 0.1565, 0.25], ["F", "8d", 0.2297, 0.1151, 0.5822]], "relaxed_in": "r²SCAN", "starting_structure": "a calculated one from the Materials Cloud three-dimensional crystals database, as copied in the data set Massive Atomic Diversity"}, "values": {"net_doping_per_cm3": [1e+18, 1e+19, 1e+20, 1e+21], "seebeck_coefficient_microvolt_per_K": {"300 K": [823, 625, 429, 246], "600 K": [918, 720, 522, 326], "900 K": [955, 757, 559, 361]}, "seebeck_coefficient_with_scattering_by_density_of_states_microvolt_per_K": {"300 K": [701, 503, 307, 132], "600 K": [855, 657, 459, 270], "900 K": [935, 737, 539, 345]}, "seebeck_coefficient_by_axis_microvolt_per_K": {"a": {"300 K": [798, 600, 404, 227], "600 K": [907, 708, 510, 315], "900 K": [942, 743, 545, 347]}, "b": {"300 K": [866, 668, 470, 276], "600 K": [940, 742, 543, 346], "900 K": [977, 779, 581, 382]}, "c": {"300 K": [862, 664, 466, 272], "600 K": [924, 726, 528, 330], "900 K": [960, 762, 564, 365]}}, "conductivity_over_relaxation_time_1e18_per_ohm_m_s": {"300 K": [0.0037, 0.037, 0.36, 3.3], "600 K": [0.0025, 0.025, 0.25, 2.5], "900 K": [0.0022, 0.022, 0.22, 2.1]}, "conductivity_over_relaxation_time_by_axis_1e18_per_ohm_m_s": {"a": {"300 K": [0.0069, 0.069, 0.67, 5.8], "600 K": [0.0042, 0.042, 0.41, 4.0], "900 K": [0.0033, 0.033, 0.33, 3.3]}, "b": {"300 K": [0.0022, 0.022, 0.22, 2.2], "600 K": [0.0019, 0.019, 0.19, 1.9], "900 K": [0.0018, 0.018, 0.18, 1.8]}, "c": {"300 K": [0.002, 0.02, 0.2, 2.0], "600 K": [0.0016, 0.016, 0.16, 1.6], "900 K": [0.0014, 0.014, 0.14, 1.4]}}, "fermi_level_below_the_valence_band_top_eV": {"300 K": [-0.18, -0.12, -0.06, 0.01], "600 K": [-0.43, -0.31, -0.19, -0.07], "900 K": [-0.7, -0.52, -0.34, -0.16]}, "conductivity_mass_in_electron_masses": {"300 K": [7.7, 7.7, 7.8, 8.5], "600 K": [11, 11, 11, 11], "900 K": [13, 13, 13, 13]}, "seebeck_mass_in_electron_masses": {"300 K": [13, 13, 13, 14], "600 K": [13, 13, 13, 13], "900 K": [12, 12, 12, 12]}, "highest_power_factor_over_relaxation_time_1e10_W_per_m_K2_s": {"300 K": 20, "600 K": 26, "900 K": 28}, "doping_at_that_power_factor_per_cm3": {"300 K": 1e+21, "600 K": 1e+21, "900 K": 1e+21}, "seebeck_coefficient_at_that_power_factor_microvolt_per_K": {"300 K": 246, "600 K": 326, "900 K": 361}, "gap_of_these_bands_eV": 8.27}, "ground_state": {"method": "r²SCAN", "program": "dft", "energy_above_hull_meV_per_atom": 7, "magnetic_order": "none"}, "notes_on_the_results": {"notes": ["The holes are so heavy that they may hop rather than move in bands, which the calculation assumes.", "The bands have a gap of 8.27 eV, against a gap of 8.27 eV without spin–orbit coupling.", "Within 0.3 eV of their top, the valence bands have maxima at Γ (one valley), at a point near k = (0.32, 0, 0) (2 valleys, 0.03 eV lower), at the zone-boundary point k = (0, 0.5, 0) (one valley, 0.06 eV lower), at Γ (one valley, 0.20 eV lower) and further off at other points. Here k is in the reciprocal axes of the conventional cell. Valleys with a barrier of under 15 meV between them count as one.", "The highest power factor is sought among the dopings of 10¹⁷ to 10²¹ per cm³ that give the coefficient the carriers' own sign, and leave the Fermi level within 0.5 eV of the gap. At 300, 600 and 900 K it is still rising at one of those limits.", "The remaining notes are on the crystal's structure and ground state.", "The crystal lies 7 meV per atom above another structure of this formula, one from the Materials Project in space group P4_2/mnm."], "on_the_method": {"known_error": "In our only tests with gaps over 1 eV in r²SCAN, on three oxides and TiCoSb, whose gaps reach 2.2 eV, it fell short of all 14 measured coefficients, typically by a third."}}, "run_times": {"this_property": ["r²SCAN+SOC single point with band energies, 3 runs (12 atoms, 72 k-points): from 6 s (bands at 25 k-points) to 10 s (bands at 83 k-points) on 16 vCPUs (AMD EPYC), summing to 26 s.", "BoltzTraP2, band interpolation and Boltzmann transport (12 atoms, 13 bands, 143 irreducible k-points): 8 s on 4 vCPUs (AMD EPYC).", "BoltzTraP2, band interpolation and search for valleys (12 atoms, 13 bands, 143 irreducible k-points): 4 s on 4 vCPUs (Intel Xeon).", "Together these used 7.7 vCPU-minutes."]}}